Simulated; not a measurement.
{"formula": "NbSe2", "space_group": "P6_3/mmc", "property": "a calculation that gave no result", "of": {"calculation": "the vibrations' shifts with pressure"}, "method": {"name": "the vibrations' shifts with pressure, for the crystal as relaxed in r²SCAN+rVV10", "program": "dft"}, "notes": ["The remaining notes are on the crystal's structure and ground state.", "r²SCAN+rVV10 can give a metal moments that are too large, or that the real one lacks, and can choose the wrong order."], "caution": "The crystal's structure or ground state is in some doubt; see the notes after the results.", "structure": {"cell": {"a": 3.481, "c": 25.187}, "sites": [["Nb", "2a", 0, 0, 0], ["Nb", "2b", 0, 0, 0.25], ["Se", "4f", "1/3", "2/3", 0.0655], ["Se", "4f", "1/3", "2/3", 0.6842]], "relaxed_in": "r²SCAN+rVV10", "starting_structure": "a calculated one from the Materials Project"}, "ground_state": {"method": "r²SCAN+rVV10", "program": "dft", "energy_above_hull_meV_per_atom": 21, "magnetic_order": "antiferromagnetic"}, "notes_on_the_results": {"notes": ["It was stopped before it finished.", "The remaining notes are on the crystal's structure and ground state.", "The crystal lies 21 meV per atom above another structure of this formula, a measured one (COD 1539310) in space group P6_3/mmc too but with its atoms arranged differently.", "In its magnetic order, a distortion shifts atoms by up to 0.01 Å, which is averaged out in the structure that is given."]}, "run_times": {"this_calculation": ["r²SCAN+rVV10 relaxation in a fixed cell, 8 runs (48 atoms, 84 k-points, spin-polarised): from 3.0 min (3 steps) to 4.9 min (5 steps) on 16 vCPUs (AMD EPYC), summing to 30 min.", "r²SCAN+rVV10 finite-difference Γ-point phonons with their ground state, unfinished (48 atoms, 84 k-points, spin-polarised): 17 h on 16 vCPUs (AMD EPYC).", "Together these used 275 vCPU-hours."]}}